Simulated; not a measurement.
{"formula": "SrCaZnP2", "space_group": "Cmc2_1", "property": "orbital make-up of the electronic states", "method": {"name": "r²SCAN, with Löwdin's projections of the states", "program": "our DFT code", "known_error": "In our tests on 61 crystals, our DFT code and VASP agreed within 0.05 eV on a centre and 1 point on a share nine times in ten, but another choice of orbitals often changes a share by 10 to 60% of itself, and typically moves a centre by 0.1 eV, or by 0.3 for an early metal's d and 0.7 for a metal's p."}, "notes": ["Our DFT code projects the states on free atoms' orbitals, made orthogonal by Löwdin's method, and our own script averages over energy, so counts and shares are approximate.", "A shell's centre is the mean energy of the middle 80% of its filled states, over all its element's atoms, and its marks are the means around their 10% and 90% points. Its count includes its share of the bonds, so a formally empty shell has one too.", "In our tests against measurement (in arXiv:1505.05245 and arXiv:2007.11150), r²SCAN put the d states of Zn and Cd 1.6 to 3.2 eV too high.", "Energies are from the valence-band top, and states are counted down to −17 eV. A shell may have gaps between its marks, so its centre is a mean and needn't be a level. Weight in a distant band can pull a mark far out, and the centre too.", "The shares of the highest filled and the lowest empty state are means over any states that are degenerate with them. Those within 0.3 eV can differ, since a flatter band nearby can outweigh that state.", "The rest of the states lies in shells that aren't named, such as most elements' outer s, or in no orbital, as between the atoms. Most metals' empty p shells aren't projected on, so their neighbours' counts and shares take in part of that weight.", "The empty d shells of Sr and Ca are projected on for the shares, and not for the counts.", "The d shells of Sr and Ca are wide enough to take in part of the neighbours' states, so their weight in the filled states can be too high."], "structure": {"cell": {"a": 4.075, "b": 16.369, "c": 7.348}, "sites": [["Sr", "4a", 0, 0.0315, 0], ["Ca", "4a", 0, 0.2065, 0.33], ["Zn", "4a", 0, 0.3789, 0.1061], ["P", "4a", 0, 0.171, 0.7285], ["P", "4a", 0, 0.4235, 0.7988]], "relaxed_in": "r²SCAN", "starting_structure": "a calculated one, made by putting other elements into a structure from the Materials Project or the Crystallography Open Database and relaxing it with the learned potential PET-OMat"}, "values": {"filled_shells": {"Zn 3d": {"electrons_per_atom": 10.0, "centre_eV": -7.38, "lower_mark_eV": -7.6, "upper_mark_eV": -7.1}, "P 3p": {"electrons_per_atom": 4.9, "centre_eV": -2.01, "lower_mark_eV": -4.1, "upper_mark_eV": -0.9}}, "shares_within_0.3_eV_of_the_valence_band_top_percent": {"P 3p": 83, "Ca 3d": 8, "Sr 4d": 5, "Zn 3d": 2, "the rest": 2}, "shares_within_0.3_eV_of_the_conduction_band_bottom_percent": {"Sr 4d": 36, "Ca 3d": 29, "P 3p": 9, "the rest": 26}, "shares_of_the_highest_filled_state_percent": {"P 3p": 89, "Ca 3d": 5, "Sr 4d": 3, "Zn 3d": 2, "the rest": 2}, "shares_of_the_lowest_empty_state_percent": {"Sr 4d": 38, "Ca 3d": 30, "P 3p": 6, "the rest": 26}}, "ground_state": {"method": "r²SCAN", "program": "our DFT code", "energy_above_hull_meV_per_atom": 62, "magnetic_order": "none"}, "notes_on_the_results": {"notes": ["The remaining notes are on the crystal's structure and ground state.", "The crystal lies 62 meV per atom above another structure of this formula, one from OQMD in space group Cmc2_1 too but with its atoms arranged differently.", "At its size, the gap in r²SCAN is typically 20 to 40% too narrow, by our tests, and can be under half the real one."]}, "run_times": {"this_property": ["Our DFT code, r²SCAN single point with density of states, 2 runs (10 atoms, 256 k-points, 1,568-point k-mesh for the density of states): 61 to 64 s each on 16 vCPUs (AMD EPYC).", "Of these, the runs added for the analysis of the shells (methods run: r²SCAN) used 16 vCPU-minutes.", "Of these, the runs added for the analysis of the band edges (methods run: r²SCAN) used 17 vCPU-minutes.", "A calculation may also rest on runs that weren't added for it."]}}